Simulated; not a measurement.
{"formula": "KVCl4", "space_group": "I-4", "property": "refractive index and optical absorption", "method": {"name": "r²SCAN+U+rVV10 by independent particles, moved to HSE06's gap, without excitons, local fields, phonons or spin–orbit coupling", "program": "dft", "known_error": "We have no test on magnets, and in our tests on 54 other crystals with direct gaps over 1.2 eV, it missed the refractive index measured below the gap by 3% on average."}, "notes": ["In a magnet one shift for all transitions is crude, and those within an ion's own shell, which colour many such crystals, are missing.", "The onsets share the error of HSE06's gap. In our tests on 44 magnetic insulators of 3d metals, HSE06 missed the measured gap, mostly an edge of absorption, by 0.7 eV on average, and was usually too wide.", "Coordinates of k are in the reciprocal axes of the conventional cell.", "The remaining notes are on the crystal's structure and ground state.", "In our tests on five chlorides and bromides, the gap in r²SCAN with a U was up to 1.5 eV too narrow.", "r²SCAN+U+rVV10 can choose the wrong magnetic order, or give one to a crystal that really has none."], "caution": "The crystal's structure or ground state is in some doubt; see the notes after the results.", "structure": {"cell": {"a": 7.886, "c": 5.351}, "sites": [["K", "2a", 0, 0, 0], ["V", "2c", 0, 0.5, 0.25], ["Cl", "8g", 0.1222, 0.3006, 0.4845]], "relaxed_in": "r²SCAN+U+rVV10 (U = 1 eV on V)", "starting_structure": "a calculated one from the Alexandria database"}, "values": {"refractive_index_at_long_wavelengths": 1.73, "electronic_permittivity": 2.98, "refractive_index_at_589_nm": 1.77, "refractive_index_at_589_nm_by_polarisation": {"across c": 1.77, "along c": 1.75}, "birefringence_at_long_wavelengths": 0.017, "birefringence_at_589_nm": 0.019, "abbe_number": 23, "onset_of_direct_absorption_at_1_per_μm_eV": 3.54, "onset_above_band_gap_eV": 0.12, "onset_of_direct_absorption_at_10_per_μm_eV": 3.66, "direct_absorption_at_589_nm_per_μm": 0, "efficiency_of_an_ideal_solar_cell_0.5_μm_thick_by_direct_absorption_percent": 1.0}, "ground_state": {"method": "r²SCAN+U+rVV10", "program": "dft", "energy_above_hull_meV_per_atom": 100, "magnetic_order": "ferromagnetic", "kind_of_order_is_decided_in_this_method": false}, "notes_on_the_results": {"notes": ["Every transition is moved up by 1.27 eV, which makes the least direct gap 3.54 eV, as in HSE06. The band gap in HSE06 is 3.43 eV, and without phonons nothing is absorbed between the two.", "The transition across r²SCAN+U+rVV10's least direct gap, at the zone-boundary point k = (0.5, 0.5, 0.5), is weak: its Kane energy 2|p|²/m is 0.02 eV, as a mean over polarisations (0.03 across c and 0.00 along c). No transition at that point up to 3.0 eV higher has a mean Kane energy of 1 eV.", "Up to 11 eV, the mean ε₂, smoothed, has 5 peaks, of which the lowest in energy and the most prominent are 1.3 at 3.8 eV, 3.0 at 7.2 eV, 2.6 at 8.0 eV and 2.1 at 8.7 eV.", "The remaining notes are on the crystal's structure and ground state.", "The magnetic order is undecided, since the lowest states are too close to rank with confidence.", "The gap depends on the order: in r²SCAN+U+rVV10 and on the same k-points, another state, with opposed spins and no net moment, has a gap that is 0.10 eV wider."]}, "run_times": {"this_property": ["HSE06 single point with band energies (6 atoms, 45 k-points, bands at 4 k-points, spin-polarised): 2.1 min on 16 vCPUs (AMD EPYC).", "r²SCAN+U+rVV10 single point with independent-particle optics, 2 runs (6 atoms, 256 k-points, spin-polarised): 79 s (1 k-point for the optics, 17 empty bands) and 6.1 min (36 empty bands) on 4 vCPUs (AMD EPYC).", "Together these used 63 vCPU-minutes."]}}